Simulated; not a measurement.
{"formula": "MgGeTeO6", "space_group": "P-31c", "property": "orbital make-up of the electronic states", "method": {"name": "r²SCAN, with Löwdin's projections of the states", "program": "our DFT code", "known_error": "In our tests on 61 crystals, our DFT code and VASP agreed within 0.05 eV on a centre and 1 point on a share nine times in ten, but another choice of orbitals often changes a share by 10 to 60% of itself, and typically moves a centre by 0.1 eV, or by 0.3 for an early metal's d and 0.7 for a metal's p."}, "notes": ["Our DFT code projects the states on free atoms' orbitals, made orthogonal by Löwdin's method, and our own script averages over energy, so counts and shares are approximate.", "A shell's centre is the mean energy of the middle 80% of its filled states, over all its element's atoms, and its marks are the means around their 10% and 90% points. Its count includes its share of the bonds, so a formally empty shell has one too.", "What a shell has below the lowest energy that is counted, as in the 2s bands of N, O and F, is left out, so its count can be short.", "Energies are from the valence-band top, and states are counted down to −12 eV, or −17 for Ge 4s and Te 5s. A shell may have gaps between its marks, so its centre is a mean and needn't be a level. Weight in a distant band can pull a mark far out, and the centre too.", "The shares of the highest filled and the lowest empty state are means over any states that are degenerate with them. Those within 0.3 eV can differ, since a flatter band nearby can outweigh that state.", "The rest of the states lies in shells that aren't named, such as most elements' outer s, or in no orbital, as between the atoms. At the lowest empty state it is so large that the named shells are a poor description. Most metals' empty p shells aren't projected on, so their neighbours' counts and shares take in part of that weight.", "These states are calculated without spin–orbit coupling, which would split Te 5p.", "The remaining notes are on the crystal's structure and ground state.", "The gap in r²SCAN is typically 20 to 30% too narrow, by our tests."], "structure": {"cell": {"a": 4.969, "c": 9.096}, "sites": [["Mg", "2b", 0, 0, 0], ["Ge", "2c", "1/3", "2/3", 0.25], ["Te", "2d", "2/3", "1/3", 0.25], ["O", "12i", 0.0045, 0.359, 0.1354]], "relaxed_in": "r²SCAN", "starting_structure": "a calculated one from the Alexandria database"}, "values": {"filled_shells": {"Ge 4s": {"electrons_per_atom": 0.6, "centre_eV": -7.37, "lower_mark_eV": -9.7, "upper_mark_eV": -6.4}, "Ge 4p": {"electrons_per_atom": 0.9, "centre_eV": -4.39, "lower_mark_eV": -5.9, "upper_mark_eV": -2.6}, "Te 5s": {"electrons_per_atom": 0.7, "centre_eV": -9.42, "lower_mark_eV": -10.0, "upper_mark_eV": -7.8}, "Te 5p": {"electrons_per_atom": 1.2, "centre_eV": -5.18, "lower_mark_eV": -6.0, "upper_mark_eV": -3.1}, "O 2p": {"electrons_per_atom": 5.1, "centre_eV": -2.42, "lower_mark_eV": -6.0, "upper_mark_eV": -0.4}}, "shares_within_0.3_eV_of_the_valence_band_top_percent": {"O 2p": 98, "the rest": 1}, "shares_within_0.3_eV_of_the_conduction_band_bottom_percent": {"O 2p": 29, "Te 5s": 24, "Ge 4s": 10, "the rest": 38}, "shares_of_the_highest_filled_state_percent": {"O 2p": 99, "the rest": 1}, "shares_of_the_lowest_empty_state_percent": {"O 2p": 25, "Te 5s": 23, "Ge 4s": 10, "the rest": 42}}, "ground_state": {"method": "r²SCAN", "program": "our DFT code", "energy_above_hull_meV_per_atom": 0, "magnetic_order": "none"}, "run_times": {"this_property": ["Our DFT code, r²SCAN single point with density of states (18 atoms, 108 k-points, 1,014-point k-mesh for the density of states): 10 s on 16 vCPUs (AMD EPYC)."]}}